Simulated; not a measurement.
{"formula": "TiCuB", "space_group": "Cmcm", "property": "surface energy and work function", "of": {"face": "(1 1 0)", "terminations": ["half a plane of Ti, with Ti at 0.58 Å beneath it as cut", "half a plane of Ti, with Cu at 0.64 Å beneath it as cut"]}, "method": {"name": "r²SCAN on a slab", "program": "dft", "known_error": "In our r²SCAN tests, work functions were 0.2 eV too low on average and up to 0.7 (37 faces of 16 crystals), and five elements' mean surface energies within 21% of measurement; compounds' are untested."}, "notes": ["The surface stress is rough: in our test on one face of a metal, it went from 0.8 to 1.9 N/m with the mesh and the thickness.", "The cut leaves half of one plane on each side, and a face that ends in a whole plane can have very different values.", "The cut breaks 29.3 Ti–B (2.33 to 2.34 Å), 21.9 Ti–Cu (2.67 to 2.69 Å), 14.6 Ti–Ti (2.87 to 3.25 Å) and 9.8 Cu–Cu (2.52 Å) bonds per nm², for the two new faces together.", "The slab's two sides differ, so its energy and stress are their means, and any pair of numbers is in the order of the terminations.", "The slab is bare and stoichiometric. A learned potential (PET-OMat) chose its cut and starting positions, from which r²SCAN relaxed it, with its middle held. A reconstruction may have been missed, and no other thickness was tried."], "values": {"mean_surface_energy_J_per_m2": 3.21, "work_function_eV": [3.57, 3.62], "mean_tensile_surface_stress_averaged_over_directions_N_per_m": 0.7, "outer_atoms_move_out_from_slab_middle_A": [{"Ti": -0.08}, {"Ti": -0.17}]}, "structure": {"cell": {"a": 3.252, "b": 13.243, "c": 3.007}, "sites": [["Ti", "4c", 0, 0.0922, 0.25], ["Cu", "4c", 0, 0.2952, 0.25], ["B", "4c", 0, 0.466, 0.25]], "relaxed_in": "r²SCAN", "starting_structure": "a calculated one from the Alexandria database", "slab": {"atoms": 60, "thickness_A": 15.8, "surface_cell": {"a": 3.01, "b": 13.64, "gamma": 90.0}}}, "ground_state": {"method": "r²SCAN", "program": "dft", "energy_above_hull_meV_per_atom": 0, "magnetic_order": "none"}, "notes_on_the_results": {"notes": ["Another cut of this face gives 3.11 J/m², as the mean of its two sides."]}, "run_times": {"this_property": ["The learned potential PET-OMat, first guess at the structure, which DFT may not use (6 atoms): 9 s on 4 vCPUs (AMD EPYC).", "The learned potential PET-OMat, screening and relaxations of candidate slabs, 3 runs (at most 112 atoms): from 38 s (1 face) to 3.4 min (14 faces) on 16 vCPUs (AMD EPYC), summing to 4.8 min.", "r²SCAN relaxation in a fixed cell, 4 runs (cell with vacuum): from 26 s (12 atoms, 144 k-points, 5 steps) to 4.7 min (60 atoms, 36 k-points, 6 steps) on 16 vCPUs (Intel Xeon), summing to 8.3 min.", "r²SCAN single point, 3 runs: from 71 s (6 atoms, 3,024 k-points) to 97 s (12 atoms, 306 k-points, cell with vacuum) on 4 vCPUs (Intel Xeon), summing to 4.0 min.", "r²SCAN single point, 5 runs: from 24 s (42 atoms, 90 k-points, cell with vacuum) to 4.0 min (60 atoms, 72 k-points, cell with vacuum) on 16 vCPUs, summing to 6.1 min.", "Together these used 5.4 vCPU-hours.", "These runs were for 4 cuts of its faces together."]}}